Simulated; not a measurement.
{"series": "Guests put into the same voids of amorphous Ta₅₀C₂₅N₂₅, in which only the guest changes", "guest": "Zn", "host": "amorphous Ta₅₀C₂₅N₂₅", "what": "One extra Zn atom, put in turn into each cell's roomiest void and the roomiest that lies 4.5 Å or more from that, and the lowest way that was found out of the place in which it comes to rest. That can be the site of a host atom, which it has pushed away. These are single hops, often uphill or with neighbours moving too, and not a path across the film.", "method": "Plane-wave PAW DFT in our DFT code, in neutral cells at the host's own lattice, with a Gaussian smearing of 0.1 eV and no vibrational terms. r²SCAN relaxed the atoms to about 0.025 eV/Å, and ran climbing-image elastic bands to 0.06, at the one k-point (¼, ¼, ¼) and without the program's default test that a top has only one unstable direction. Its energies are single points with a search for lower electronic states, on a shifted 2×2×2 mesh, with a smooth cutoff centred on 510 eV, and are extrapolated to no smearing. PBEsol and RPBE have the same structures, scaled to the host's volume in that functional, with no relaxation or search of their own, so a very low barrier can come out negative. They start from r²SCAN's state, or for a foreign guest from V to Ni afresh, with a moment on it.", "search": "The learned potential PET-MAD-S 1.6 let the guest fall, up to six times, to any lower state that it found within 2 Å or behind a barrier under 0.3 eV. It then pulled it in up to 16 directions until it rested in a well 2 Å or more away, and relaxed up to six of those paths. r²SCAN ran up to four of the lowest. From r²SCAN's start, another learned potential then made bands to up to 32 points around the guest, and r²SCAN ran up to three of the lowest. Where r²SCAN met a lower start, both searches proposed again from there, for up to six rounds in all. r²SCAN's lowest band from the last start that moves the guest 1.8 Å or more is given, with any that ends in a well preferred. In 1 of the voids a like guest's result pointed to a much lower path or site, so its path, or its whole structure with this guest in its place, was tried too, with more rounds from any lower start. ", "definitions": "The solution energy is the cell's with the guest, less the host's and that of an atom of the guest's element. Where the host relaxed to a lower state once the guest was taken out, that state is the reference (host_settled_by_eV). The barrier is the path's top over its start, and the top over the element is the sum of those two. Any settling of the glass along the path counts in its top and end. An element's reference is its crystal, relaxed in each functional: hexagonal close-packed Zn. A rate is (kT/h) exp(−barrier/kT), with that prefactor assumed, for a guest that is already at the start. It ignores the hop back, and so is no rate of diffusion. Neighbours lie within 0.45 Å of the sum of the two covalent radii. Charges and volumes are Bader's, and are null where the program warned of unstable basins at or beside the guest, and for Be, whose charges proved erratic. Moments are Hirshfeld's, and in a host that is otherwise no magnet a small one on the cell alone may be an artefact. atoms_near lists those within 3.6 Å of the guest, by their x, y and z from it in Å. band is at the one k-point, and gives each image's distance of the guest from its start in Å, and its energy in eV. Of the other bands, an unfinished one was usually stopped as too high, so its top is no saddle, and one to no well ends under 0.05 eV below its top. band's_warnings are the program's own codes. estimated_change_at_a_relaxed_volume_eV comes from the pressures and the bulk modulus, and isn't included in any value.", "lab_check": "This missed its check. It rests on three loose measurements of Cu's activation energy, with a mark of 25% on average. The last probably includes the energy of solution, and our mean top over the element is 58% under it. We found no value that we could use for amorphous Ta–N, Ta–Si–N, Ti–Si–N, W–N or a carbide. In 32 scored cases in metallic glasses the same barrier was on average 53% off, and too low in all. So these single hops' barriers and rates shouldn't be taken for those of long-range diffusion. No solution energy was checked.", "known_errors": "Sites differ, so in nitrides and carbides a case's mean solution energy has a standard error of about 0.24 eV (34% of its typical size), and its mean barrier one of 0.23 eV (18%). In other hosts those are 0.16 eV (26%) and 0.18 eV (16%). A missed path leaves a barrier too high, and a missed site leaves a solution energy too high and usually its barrier too low. A settling of the glass that no run exposed counts as binding, and leaves a solution energy too low. The later rounds of the search lowered the first round's top by over 0.1 eV in 161 of 791 voids. In 5% of hops the motion across the top is chiefly the host's, so the barrier of the guest's own step may differ. In 15 cases, a search twice as hard from another seed moved 90 solution energies by a mean of 0.24 eV (31% of their mean size): 22 down and 14 up by over 0.1 eV, and at worst by 2.0. It moved 88 barriers by a mean of 0.29 eV (22% of their mean size): 22 down and 24 up by over 0.1 eV, and at worst by 2.5. It moved those 15 cases' mean barriers by a mean of 0.16 eV (12% of their mean size). Going from the one k-point to the mesh moved 1309 barriers of voids and vacancies by a mean of 0.05 eV (5% of their mean size), and a 3×3×3 mesh then moved 16 voids' barriers by a mean of 0.02 eV (1% of their mean size). VASP's r²SCAN, on the same structures, differed from 23 barriers by a mean of 0.005 eV (0.5% of their mean size). The test of a top's order left 13 voids' barriers unchanged, 12 of them in metallic glasses. Three more, in trial cells of nitrides, gave no comparison, as the repeat found a lower start. No larger cell was tried.", "the_host": {"cells": "3 periodic cells with no surface, chosen from four or five for a low energy and no strong Bragg peak, though so small a cell can be partly ordered or demixed. Learned potentials quenched them from the melt (NEP89, under 1 GPa, at about 800 K/ps; PET-MAD-S 1.6 at about 400 K/ps), with springs to keep hot anions from pairing. The learned PET-MAD-S 1.6 annealed each briefly and kept whichever of 370 or more local disturbances, swaps of unlike atoms among them, lowered it, and r²SCAN relaxed it to about zero stress. Such a glass can still settle further, and a deposited film can be more porous, less pure or crystalline.", "atoms_in_a_cell": {"C": 28, "N": 28, "Ta": 56}, "in_r²SCAN_without_spin": {"density_g_cm3": 13.26, "one_cell's_rough_bulk_modulus_GPa": 240, "states_at_the_Fermi_level_per_eV_and_atom": 0.29, "mean_Bader_charges_e": {"C": -1.75, "N": -1.7, "Ta": 1.73}}}, "over_the_voids": {"solution_energy_eV": {"count": 6, "mean": {"PBEsol": 0.67, "RPBE": 1.01}, "r²SCAN's_range": [0.2, 1.19], "r²SCAN's_standard_error": 0.15, "methods'_agreement_beyond_0.05_eV": {"on_each_member's_sign": {"agree": 5, "disagree": 0, "too_close_to_tell": 1}, "on_each_pair's_order": {"agree": 12, "disagree": 0, "too_close_to_tell": 3}}}, "barrier_eV": {"count": 6, "mean": {"r²SCAN": 1.57, "PBEsol": 1.55, "RPBE": 1.41}, "r²SCAN's_range": [0.66, 2.26], "r²SCAN's_standard_error": 0.23, "methods'_agreement_beyond_0.05_eV": {"on_each_member's_sign": {"agree": 6, "disagree": 0}, "on_each_pair's_order": {"agree": 14, "disagree": 1}}}, "top_over_the_element_eV": {"count": 6, "mean": {"r²SCAN": 2.48, "PBEsol": 2.21, "RPBE": 2.42}, "r²SCAN's_range": [1.54, 3.25], "r²SCAN's_standard_error": 0.27, "methods'_agreement_beyond_0.05_eV": {"on_each_member's_sign": {"agree": 6, "disagree": 0}, "on_each_pair's_order": {"agree": 14, "disagree": 1}}}}, "voids": [{"cell": 1, "solution_energy_eV": {"r²SCAN": 1.19, "PBEsol": 0.86, "RPBE": 1.2}, "barrier_eV": {"r²SCAN": 0.66, "PBEsol": 0.51, "RPBE": 0.77}, "top_over_the_element_eV": {"r²SCAN": 1.85, "PBEsol": 1.37, "RPBE": 1.98}, "end_over_start_eV": {"r²SCAN": 0.54, "PBEsol": 0.51, "RPBE": 0.69}, "barrier_in_VASP_on_the_same_structures_eV": {"r²SCAN": 0.65}, "log10_of_the_hop's_rate_per_s": {"100 °C": {"r²SCAN": 4.0, "PBEsol": 6.0, "RPBE": 2.4, "spread": 3.6}, "400 °C": {"r²SCAN": 8.2, "PBEsol": 9.3, "RPBE": 7.3, "spread": 2.0}}, "in_r²SCAN": {"start's_distance_from_the_void_Å": 0.7, "at_the_start": {"neighbours": {"C": {"count": 1, "shortest_Å": 2.0, "mean_Å": 2.0}, "Ta": {"count": 8, "shortest_Å": 2.55, "mean_Å": 2.9}}, "charge_e": 0.1, "volume_Å³": 13.1, "moment_μB": 0.0, "atoms_near": "C 0.62 -1.50 1.16; N -2.38 0.48 0.66; Ta 0.50 1.79 -1.75; Ta 2.18 -1.39 -0.42; C 1.59 -0.08 -2.13; Ta -1.15 2.17 1.05; Ta -1.33 -0.59 2.30; N -1.25 0.23 -2.49; Ta 0.06 -1.52 -2.63; N 0.09 1.36 2.76; Ta -2.53 1.21 -1.36; N -1.79 -2.25 -1.29; Ta 1.53 -0.29 2.79; C 2.84 0.53 1.45; C 0.45 3.22 0.15; Ta -0.64 -3.15 0.60; Ta 1.80 2.49 1.62; N 1.32 -2.80 -1.59; Ta -3.27 -1.40 0.15"}, "host_atoms_displaced_over_1_Å_at_the_start": {}, "rise_in_the_cell's_pressure_on_insertion_GPa": 1.06, "estimated_change_at_a_relaxed_volume_eV": {"solution_energy": -0.02, "barrier": 0.02}, "at_the_top": {"neighbours": {"C": {"count": 2, "shortest_Å": 1.95, "mean_Å": 1.95}, "N": {"count": 1, "shortest_Å": 2.02, "mean_Å": 2.02}, "Ta": {"count": 7, "shortest_Å": 2.61, "mean_Å": 2.96}}, "charge_e": 0.72, "volume_Å³": 10.7, "moment_μB": 0.0, "atoms_near": "C 1.79 0.40 -0.65; C -0.62 -1.68 -0.78; N -1.02 1.38 1.07; Ta 0.81 2.48 0.01; N 1.69 -1.40 1.44; Ta -2.42 -0.81 0.63; Ta 1.10 -1.49 -2.03; N -1.18 -1.68 2.03; Ta -2.20 2.09 -0.57; C 2.66 1.48 -0.86; Ta 0.74 -3.02 0.58; Ta 0.45 -0.91 3.00; Ta 3.00 0.60 1.33; C -0.59 3.05 -1.49; N -3.33 0.34 -0.96; Ta 0.20 2.13 2.85"}, "moving_most_across_the_top": "the guest", "at_the_end": {"neighbours": {"C": {"count": 2, "shortest_Å": 1.95, "mean_Å": 2.01}, "N": {"count": 2, "shortest_Å": 2.11, "mean_Å": 2.12}, "Ta": {"count": 7, "shortest_Å": 2.72, "mean_Å": 2.94}}, "charge_e": 0.84, "volume_Å³": 9.7, "moment_μB": 0.0}, "jump_Å": 2.46, "neighbours_left_behind": 5, "other_atoms_that_moved_over_1_Å": ["Ta 2.0"], "band": [[0.0, 0.0], [0.8, 0.21], [1.0, 0.61], [0.9, 0.49], [0.9, 0.52], [1.1, 0.84], [1.1, 0.61], [1.1, 0.63], [1.9], [2.5, 0.72]], "other_bands'_tops_eV": ["1.25", "2.54 (unfinished)", "3.06 (unfinished)", "3.09 (unfinished)"], "moved_with_spin": false, "rise_in_the_cell's_pressure_from_start_to_top_GPa": -0.5}}, {"cell": 1, "solution_energy_eV": {"PBEsol": 0.97, "RPBE": 1.39}, "barrier_eV": {"PBEsol": 1.39}, "top_over_the_element_eV": {"PBEsol": 2.36, "RPBE": 2.47}, "end_over_start_eV": {"PBEsol": 0.81, "RPBE": 0.58}, "log10_of_the_hop's_rate_per_s": {"100 °C": {"r²SCAN": -7.5, "PBEsol": -5.9, "RPBE": -1.7, "spread": 5.8}, "400 °C": {"r²SCAN": 1.9, "PBEsol": 2.7, "RPBE": 5.1, "spread": 3.2}}, "host_settled_by_eV": {"r²SCAN": 0.26}, "in_r²SCAN": {"start's_distance_from_the_void_Å": 0.6, "at_the_start": {"neighbours": {"C": {"count": 1, "shortest_Å": 2.07, "mean_Å": 2.07}, "N": {"count": 2, "shortest_Å": 2.05, "mean_Å": 2.08}, "Ta": {"count": 9, "shortest_Å": 2.68, "mean_Å": 2.98}}, "charge_e": 0.72, "volume_Å³": 10.3, "moment_μB": 0.0}, "host_atoms_displaced_over_1_Å_at_the_start": {"C": 1, "N": 1, "Ta": 1}, "rise_in_the_cell's_pressure_on_insertion_GPa": 0.77, "estimated_change_at_a_relaxed_volume_eV": {"solution_energy": 0.04, "barrier": 0.01}, "at_the_top": {"neighbours": {"C": {"count": 1, "shortest_Å": 2.28, "mean_Å": 2.28}, "Ta": {"count": 7, "shortest_Å": 2.54, "mean_Å": 2.8}}, "charge_e": -0.38, "volume_Å³": 15.8, "moment_μB": 0.0, "atoms_near": "C 0.48 -1.55 -1.60; Ta 1.59 -0.59 1.88; Ta -0.36 1.53 -2.02; Ta -1.40 -2.16 -0.92; Ta 2.31 -0.35 -1.49; Ta -1.27 -1.31 2.13; C -0.16 0.31 2.79; C 0.19 -2.63 1.11; N -2.75 -0.91 0.77; N -1.91 2.23 -0.72; Ta -2.90 0.34 -0.83; C -1.73 -0.31 -2.48; Ta 2.04 2.39 0.33; C 2.97 -1.61 0.43; N 2.53 1.27 2.01; Ta 1.61 -3.04 -0.74; C 1.07 3.08 -1.45; C 1.48 0.71 -3.20"}, "moving_most_across_the_top": "C, 2.3 Å from the guest", "at_the_end": {"neighbours": {"C": {"count": 1, "shortest_Å": 2.09, "mean_Å": 2.09}, "Ta": {"count": 8, "shortest_Å": 2.6, "mean_Å": 2.83}}, "charge_e": -0.17, "volume_Å³": 14.8, "moment_μB": 0.0}, "jump_Å": 2.71, "neighbours_left_behind": 8, "other_atoms_that_moved_over_1_Å": ["C 1.7"], "band": [[0.0, 0.0], [0.7, 0.71], [1.6, 1.4], [1.9, 1.58], [1.2, 1.36], [0.3, 0.99], [0.8, 1.13], [1.7, 1.47], [2.7]], "other_bands'_tops_eV": ["3.22", "1.92 (to no well)", "3.54 (unfinished)"], "moved_with_spin": false, "rise_in_the_cell's_pressure_from_start_to_top_GPa": 2.22}}, {"cell": 2, "solution_energy_eV": {"r²SCAN": 0.99, "PBEsol": 0.72, "RPBE": 1.02}, "barrier_eV": {"r²SCAN": 2.26, "PBEsol": 2.32, "RPBE": 2.02}, "top_over_the_element_eV": {"r²SCAN": 3.25, "PBEsol": 3.04, "RPBE": 3.05}, "end_over_start_eV": {"r²SCAN": 0.36, "PBEsol": 0.25, "RPBE": 0.3}, "log10_of_the_hop's_rate_per_s": {"100 °C": {"r²SCAN": -17.7, "PBEsol": -18.4, "RPBE": -14.4, "spread": 4.0}, "400 °C": {"r²SCAN": -3.8, "PBEsol": -4.2, "RPBE": -2.0, "spread": 2.2}}, "in_r²SCAN": {"start's_distance_from_the_void_Å": 0.5, "at_the_start": {"neighbours": {"C": {"count": 1, "shortest_Å": 2.3, "mean_Å": 2.3}, "N": {"count": 1, "shortest_Å": 2.1, "mean_Å": 2.1}, "Ta": {"count": 8, "shortest_Å": 2.62, "mean_Å": 2.87}}, "charge_e": 0.04, "volume_Å³": 12.6, "moment_μB": 0.0, "atoms_near": "N -0.86 0.12 1.91; C 1.81 -1.12 0.87; C -1.76 1.58 -0.87; C 1.41 -0.56 -2.02; Ta 2.37 0.99 0.52; Ta -1.84 -1.64 1.00; Ta -0.27 -1.84 -1.93; Ta -0.14 1.15 -2.44; Ta -0.35 2.87 0.00; Ta 0.84 -0.85 2.76; Ta -2.57 1.27 1.23; N -2.27 -2.14 -1.09; Ta -2.93 0.00 -1.52; N 1.33 2.76 1.24; N -1.40 -0.36 -2.98; Ta 0.96 -3.13 0.94; Ta 2.90 -1.71 -0.84; Ta 0.29 1.89 2.94"}, "host_atoms_displaced_over_1_Å_at_the_start": {}, "rise_in_the_cell's_pressure_on_insertion_GPa": 1.37, "estimated_change_at_a_relaxed_volume_eV": {"solution_energy": 0.02, "barrier": -0.08}, "at_the_top": {"neighbours": {"C": {"count": 1, "shortest_Å": 2.38, "mean_Å": 2.38}, "Ta": {"count": 5, "shortest_Å": 2.43, "mean_Å": 2.73}}, "charge_e": -0.05, "volume_Å³": 15.2, "moment_μB": 0.0, "atoms_near": "C 0.75 -2.21 -0.46; Ta -1.20 1.31 1.67; Ta -0.48 -1.31 -2.08; C -2.42 -0.11 0.77; N 0.95 0.23 -2.45; Ta 1.64 -0.78 1.97; Ta 2.27 -0.92 -1.26; N 0.63 1.11 2.77; C 1.91 2.36 0.23; N -1.85 0.32 -2.51; Ta 1.67 2.13 -1.90; N -2.21 -2.20 -1.37; Ta -1.78 2.59 -1.33; Ta 0.20 3.49 0.63"}, "moving_most_across_the_top": "the guest", "at_the_end": {"neighbours": {"C": {"count": 1, "shortest_Å": 1.91, "mean_Å": 1.91}, "Ta": {"count": 9, "shortest_Å": 2.55, "mean_Å": 2.78}}, "charge_e": -0.36, "volume_Å³": 13.2, "moment_μB": 0.0}, "jump_Å": 3.49, "neighbours_left_behind": 7, "other_atoms_that_moved_over_1_Å": [], "band": [[0.0, 0.0], [0.3, 0.71], [0.6, 0.92], [1.0, 1.12], [1.6, 1.72], [2.4, 2.29], [3.0, 1.8], [3.2, 1.53], [3.3, 1.17], [3.4, 0.58], [3.5, 0.39]], "other_bands'_tops_eV": ["2.29", "2.49 (unfinished)", "3.20 (unfinished)", "3.34 (unfinished)", "3.86 (unfinished)"], "moved_with_spin": false, "rise_in_the_cell's_pressure_from_start_to_top_GPa": 1.8}}, {"cell": 2, "solution_energy_eV": {"RPBE": 1.13}, "barrier_eV": {"PBEsol": 1.84, "RPBE": 1.55}, "top_over_the_element_eV": {"PBEsol": 2.74, "RPBE": 2.69}, "end_over_start_eV": {"PBEsol": 1.6, "RPBE": 1.3}, "log10_of_the_hop's_rate_per_s": {"100 °C": {"r²SCAN": -9.5, "PBEsol": -12.0, "RPBE": -8.1, "spread": 3.9}, "400 °C": {"r²SCAN": 0.7, "PBEsol": -0.7, "RPBE": 1.5, "spread": 2.2}}, "in_r²SCAN": {"start's_distance_from_the_void_Å": 0.2, "at_the_start": {"neighbours": {"N": {"count": 1, "shortest_Å": 2.2, "mean_Å": 2.2}, "Ta": {"count": 7, "shortest_Å": 2.55, "mean_Å": 2.76}}, "charge_e": -0.17, "volume_Å³": 13.5, "moment_μB": 0.0}, "host_atoms_displaced_over_1_Å_at_the_start": {}, "rise_in_the_cell's_pressure_on_insertion_GPa": 1.52, "estimated_change_at_a_relaxed_volume_eV": {"solution_energy": 0.01, "barrier": -0.06}, "at_the_top": {"neighbours": {"C": {"count": 2, "shortest_Å": 2.28, "mean_Å": 2.32}, "N": {"count": 1, "shortest_Å": 1.88, "mean_Å": 1.88}, "Ta": {"count": 5, "shortest_Å": 2.45, "mean_Å": 2.79}}, "charge_e": 0.2, "volume_Å³": 13.2, "moment_μB": 0.0, "atoms_near": "N 0.72 -0.56 1.64; C 0.74 2.06 -0.63; C -0.69 2.25 -0.26; Ta -0.79 0.90 -2.14; Ta -1.31 -2.11 -0.65; Ta 2.12 1.01 1.14; N -2.25 -1.25 1.28; C -0.91 -1.19 -2.59; Ta -2.00 0.60 2.26; N 0.16 -3.13 0.73; Ta 2.19 1.21 -2.08; N 3.10 -0.97 0.41; Ta -0.82 -2.27 2.36; Ta 2.04 -2.30 1.52; Ta -3.48 -0.21 -0.24; C 1.13 2.13 2.66; C -3.11 1.60 0.81"}, "moving_most_across_the_top": "the guest", "at_the_end": {"neighbours": {"C": {"count": 1, "shortest_Å": 2.04, "mean_Å": 2.04}, "N": {"count": 1, "shortest_Å": 1.95, "mean_Å": 1.95}, "Ta": {"count": 6, "shortest_Å": 2.57, "mean_Å": 2.81}}, "charge_e": 0.31, "volume_Å³": 12.2, "moment_μB": 0.0}, "jump_Å": 2.05, "neighbours_left_behind": 4, "other_atoms_that_moved_over_1_Å": ["Ta 1.3"], "band": [[0.0, 0.0], [0.2, 0.09], [0.4, 0.47], [0.8, 1.33], [1.2, 1.56], [1.7, 1.41], [2.0, 1.25]], "other_bands'_tops_eV": ["1.56", "3.15 (unfinished)", "4.25 (unfinished)"], "moved_with_spin": false, "rise_in_the_cell's_pressure_from_start_to_top_GPa": 1.4}}, {"cell": 3, "solution_energy_eV": {"r²SCAN": 0.2, "PBEsol": -0.01, "RPBE": 0.33}, "barrier_eV": {"PBEsol": 1.15, "RPBE": 1.24}, "top_over_the_element_eV": {"r²SCAN": 1.54, "PBEsol": 1.15, "RPBE": 1.57}, "end_over_start_eV": {"r²SCAN": 0.69, "PBEsol": 0.55, "RPBE": 0.67}, "log10_of_the_hop's_rate_per_s": {"100 °C": {"r²SCAN": -5.2, "PBEsol": -2.7, "RPBE": -3.9, "spread": 2.5}, "400 °C": {"r²SCAN": 3.1, "PBEsol": 4.5, "RPBE": 3.8, "spread": 1.4}}, "in_r²SCAN": {"start's_distance_from_the_void_Å": 0.2, "at_the_start": {"neighbours": {"C": {"count": 2, "shortest_Å": 2.29, "mean_Å": 2.32}, "N": {"count": 1, "shortest_Å": 2.27, "mean_Å": 2.27}, "Ta": {"count": 9, "shortest_Å": 2.62, "mean_Å": 2.91}}, "charge_e": 0.21, "volume_Å³": 11.9, "moment_μB": 0.0}, "host_atoms_displaced_over_1_Å_at_the_start": {}, "rise_in_the_cell's_pressure_on_insertion_GPa": 0.99, "estimated_change_at_a_relaxed_volume_eV": {"solution_energy": -0.02, "barrier": -0.03}, "at_the_top": {"neighbours": {"C": {"count": 1, "shortest_Å": 1.93, "mean_Å": 1.93}, "N": {"count": 1, "shortest_Å": 2.21, "mean_Å": 2.21}, "Ta": {"count": 5, "shortest_Å": 2.39, "mean_Å": 2.65}}, "charge_e": 0.02, "volume_Å³": 13.4, "moment_μB": 0.0, "atoms_near": "C 1.01 -1.52 0.61; N -0.87 -1.52 -1.35; Ta -1.25 1.88 0.79; Ta 0.82 -0.21 2.37; Ta -1.35 0.32 -2.15; Ta 1.21 -1.54 -1.67; C -0.60 2.20 -1.24; C 0.99 0.25 -2.85; N 3.00 -0.06 -0.79; Ta -2.36 -2.17 -0.20; Ta 1.90 2.33 1.58; C 0.17 2.03 2.74; Ta 3.07 -1.74 0.60"}, "moving_most_across_the_top": "the guest", "at_the_end": {"neighbours": {"C": {"count": 1, "shortest_Å": 2.0, "mean_Å": 2.0}, "N": {"count": 1, "shortest_Å": 1.97, "mean_Å": 1.97}, "Ta": {"count": 8, "shortest_Å": 2.46, "mean_Å": 2.85}}, "charge_e": -0.1, "volume_Å³": 13.4, "moment_μB": 0.0}, "jump_Å": 2.34, "neighbours_left_behind": 7, "other_atoms_that_moved_over_1_Å": ["Ta 1.5"], "band": [[0.0, 0.0], [0.0, 0.41], [0.0, 0.67], [0.1, 0.23], [0.6, 0.84], [1.3, 1.38], [1.9, 0.98], [2.3, 0.78]], "other_bands'_tops_eV": ["1.39", "1.84 (unfinished)", "1.91 (unfinished)"], "moved_with_spin": false, "rise_in_the_cell's_pressure_from_start_to_top_GPa": 0.65}}, {"cell": 3, "solution_energy_eV": {"PBEsol": 0.57, "RPBE": 0.98}, "barrier_eV": {"r²SCAN": 2.0, "PBEsol": 2.07, "RPBE": 1.79}, "top_over_the_element_eV": {"r²SCAN": 2.85, "PBEsol": 2.64, "RPBE": 2.77}, "end_over_start_eV": {"r²SCAN": 1.26, "PBEsol": 1.44, "RPBE": 1.12}, "log10_of_the_hop's_rate_per_s": {"100 °C": {"r²SCAN": -14.1, "PBEsol": -15.1, "RPBE": -11.3, "spread": 3.8}, "400 °C": {"r²SCAN": -1.8, "PBEsol": -2.4, "RPBE": -0.3, "spread": 2.1}}, "in_r²SCAN": {"start's_distance_from_the_void_Å": 0.2, "at_the_start": {"neighbours": {"N": {"count": 2, "shortest_Å": 1.96, "mean_Å": 2.13}, "Ta": {"count": 8, "shortest_Å": 2.56, "mean_Å": 2.82}}, "charge_e": 0.22, "volume_Å³": 11.5, "moment_μB": 0.0}, "host_atoms_displaced_over_1_Å_at_the_start": {}, "rise_in_the_cell's_pressure_on_insertion_GPa": 1.04, "estimated_change_at_a_relaxed_volume_eV": {"solution_energy": -0.02, "barrier": -0.1}, "at_the_top": {"neighbours": {"N": {"count": 2, "shortest_Å": 2.01, "mean_Å": 2.14}, "Ta": {"count": 8, "shortest_Å": 2.65, "mean_Å": 2.88}}, "charge_e": 0.36, "volume_Å³": 11.9, "moment_μB": 0.0}, "moving_most_across_the_top": "the guest", "at_the_end": {"neighbours": {"C": {"count": 1, "shortest_Å": 2.02, "mean_Å": 2.02}, "N": {"count": 1, "shortest_Å": 1.93, "mean_Å": 1.93}, "Ta": {"count": 7, "shortest_Å": 2.55, "mean_Å": 2.72}}, "charge_e": 0.14, "volume_Å³": 11.2, "moment_μB": 0.0}, "jump_Å": 4.21, "neighbours_left_behind": 8, "other_atoms_that_moved_over_1_Å": [], "band": [[0.0, 0.0], [0.1, 0.3], [0.2, 0.1], [0.5, 0.46], [1.9, 1.23], [2.9, 1.81], [3.4, 1.4], [3.9, 1.06], [4.1, 0.88], [4.1, 1.75], [4.2, 1.16]], "band's_warnings": ["neb_end_point"], "other_bands'_tops_eV": ["2.50", "2.03 (to no well)", "2.07 (unfinished)", "2.70 (unfinished)", "3.40 (unfinished)"], "moved_with_spin": false, "rise_in_the_cell's_pressure_from_start_to_top_GPa": 1.44}}], "run_times": ["a search for paths on the learned potential PET-MAD-S 1.6 (113 atoms): 3,014 s on 16 vCPUs (AMD EPYC).", "r²SCAN relaxations and elastic bands in our DFT code, for a guest in a void, 16 runs (113 atoms): 18 to 179 s each on one H100.", "searches for saddles and their ends with a learned potential, and not DFT, 7 runs (113 atoms): 64 to 182 s each on one shared H100.", "searches for lower electronic states, and single points in r²SCAN, PBEsol and RPBE, in our DFT code, 8 runs (112 to 113 atoms): 40 to 136 s each on one H100.", "a search for paths on the learned potential PET-MAD-S 1.6, 2 runs (113 atoms): 1,618 to 5,178 s each on 4 vCPUs (AMD EPYC, Intel Xeon).", "r²SCAN relaxation of an element's crystal in our DFT code (2 atoms): 9 s on 8 vCPUs (AMD EPYC).", "PBEsol relaxation of an element's crystal in our DFT code (2 atoms): 6 s on 8 vCPUs (AMD EPYC).", "RPBE relaxation of an element's crystal in our DFT code (2 atoms): 7 s on 8 vCPUs (AMD EPYC).", "searches for lower electronic states, and single points in r²SCAN, PBEsol and RPBE, in our DFT code, 2 runs (112 atoms): 37 to 47 s each on one H200."]}